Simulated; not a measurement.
{"formula": "Ni7SbAs2", "space_group": "I4/mmm", "property": "Mössbauer parameters", "of": {"nucleus": "121Sb"}, "method": {"name": "r²SCAN", "program": "dft", "known_error": "In our tests its isomer shifts missed 16 measured ones by 0.5 mm/s on average, and its quadrupole couplings missed 83 measured ones of various elements, three of them Sb's, by 10% in the median."}, "notes": ["The parameters are for atoms at rest. Velocities are for the γ ray of 37.13 keV. The coupling is eQVzz, for the ground level's tabulated quadrupole moment Q of −543 mb (Stone, IAEA, INDC(NDS)-0833, 2021).", "The isomer shift is against InSb, from the density at the nucleus by a straight line that is fitted to the measured shifts of 16 sites. In our tests that line put InSb itself at +0.47 mm/s, and not at zero. How well it ranks similar crystals hasn't been tested.", "Spin–orbit coupling is left out, which can move the gradients at and beside Sb. In our tests it moved some heavy elements' by next to nothing, and Bi's in Bi₂Se₃ by over half."], "structure": {"cell": {"a": 3.801, "c": 17.921}, "sites": [["Ni", "2a", 0, 0, 0], ["Ni", "4d", 0, 0.5, 0.25], ["Ni", "8g", 0, 0.5, 0.0987], ["Sb", "2b", 0, 0, 0.5], ["As", "4e", 0, 0, 0.173]], "relaxed_in": "r²SCAN", "starting_structure": "a calculated one from the Alexandria database"}, "values": {"sites": {"Sb": {"isomer_shift_mm_per_s": 3.5, "quadrupole_coupling_mm_per_s": 1.39, "Vzz_1e21_V_per_m2": -3.16, "asymmetry": 0, "Vzz_axis": "along c"}}}, "ground_state": {"method": "r²SCAN", "program": "dft", "energy_above_hull_meV_per_atom": 20, "magnetic_order": "none"}, "notes_on_the_results": {"notes": ["By Löwdin's projections, Sb's valence shell holds 1.58 s and 3.72 p electrons, of which the p orbital along the axis of Vzz holds 1.26 electrons, and the two across it 1.23 each on average. These counts move charge from anions to cations, so they compare only between sites with like neighbours, and to about 0.03 electron. In our tests an imbalance of under 0.2 electron followed the gradient poorly. In a few test crystals an s electron was worth about −19 mm/s of shift, and a p electron +1."]}, "run_times": {"this_property": ["r²SCAN single point with electric field gradients, 2 runs (10 atoms): 14 s (1,600 k-points) and 25 s (3,125 k-points) on 16 vCPUs (AMD EPYC).", "r²SCAN single point (10 atoms, 675 k-points): 18 s on 4 vCPUs (AMD EPYC).", "Together these used 12 vCPU-minutes."]}}